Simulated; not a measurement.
{"material": "amorphous B₀.₉P₀.₁O₁.₆ on Si", "family": "amorphous insulators on silicon, germanium and other cubic channels", "design": {"channel": "Si", "host": "B", "guest": "P", "share": 0.1, "nitrogen": 0}, "what": "one cell of amorphous B₀.₉P₀.₁O₁.₆", "formula": "B45O80P5", "method": "Quenched from the melt with the learned potential PET-MAD, which also gave the vibrations, and relaxed with its cell in r²SCAN (our DFT code). The gap with vibrations is from one snapshot, so its difference from the gap at rest is noisy. A gap is at Γ. It passes over one filled level for every 20 anions, and up to as many empty ones that are spread over fewer than ten atoms. The optical permittivity is from r²SCAN in VASP.", "check_against_measurements": {"summary": "This method failed its check, against internal photoemission from one group on 12 channels and photoemission from seven groups on silicon. Between channels, a change in the insulator's conduction edge over the channel's valence edge was 0.68 eV off (root mean square), where 0.5 was allowed and predicting no change gives 0.70. A change of insulator was 0.69 eV off for electrons, against 0.64, and 0.87 for holes, against 0.92. Without silica, both were about twice as far off as predicting no change. Against internal photoemission, the conduction edges of insulators other than silica lay 0.5 eV too low on silicon, on average, and 0.5 eV too high on germanium. Barriers for holes were 0.7 eV too high on average, and Al₂O₃'s and HfO₂'s on silicon 0.9 to 2.3 eV too high. Nine of the alloy channels weren't compared, SiGe among them. The channel's gap, which the barrier for electrons subtracts, is unchecked, as are the density, the permittivity and the bonds.", "properties": {}}, "caveats": ["By our own rule, a cell is partly crystallised if its cations' strongest Bragg peak is over half a perfect crystal's. Glassy ones have 0.15 to 0.4 of it, and some lie between.", "The hybrid's gaps of these glasses can miss those of real films by about 2 eV either way. Silica's is 9.9 eV against a measured 8.9 (Afanas'ev and Stesmans, 2000)."], "quench_ps": 13.8, "partly_crystallised": false, "density_g_cm3": 1.526, "optical_permittivity_zz": 1.857, "gap_ev": {"r2scan": 6.375, "hse06": 7.375, "dielectric_dependent_pbe0": 10.985, "dielectric_dependent_pbe0_with_vibrations": 10.601}, "cations": {"B": {"anions_around": 3.022, "median_bond_angstrom": 1.368}, "P": {"anions_around": 4.0, "median_bond_angstrom": 1.564}}, "largest_force_left_ev_angstrom": 0.127, "structure_from_learned_potential": {"lattice_angstrom": [[12.679, 0.0, 0.0], [0.0, 12.679, 0.0], [0.0, 0.0, 12.679]], "sites_fractional": [["O", 0.4323, 0.5357, 0.0638], ["O", 0.9358, 0.3049, 0.914], ["O", 0.6317, 0.3604, 0.0947], ["B", 0.2005, 0.7497, 0.3828], ["B", 0.4962, 0.5964, 0.0018], ["B", 0.5272, 0.6749, 0.2182], ["O", 0.1315, 0.9367, 0.8163], ["O", 0.894, 0.8206, 0.0119], ["P", 0.3187, 0.8996, 0.5799], ["O", 0.73, 0.0108, 0.1059], ["O", 0.1974, 0.0437, 0.9537], ["B", 0.172, 0.4259, 0.8081], ["O", 0.6985, 0.6835, 0.4947], ["O", 0.7415, 0.4932, 0.9939], ["P", 0.914, 0.2631, 0.7988], ["O", 0.6164, 0.867, 0.1356], ["O", 0.1994, 0.467, 0.4398], ["O", 0.0437, 0.9859, 0.3453], ["B", 0.7354, 0.1113, 0.1414], ["O", 0.487, 0.9484, 0.8323], ["O", 0.0548, 0.1664, 0.3969], ["O", 0.3032, 0.7806, 0.3714], ["B", 0.559, 0.202, 0.7004], ["O", 0.0005, 0.6194, 0.6947], ["O", 0.6116, 0.3346, 0.518], ["P", 0.0102, 0.8109, 0.9721], ["O", 0.3589, 0.902, 0.1692], ["B", 0.3738, 0.1701, 0.7516], ["O", 0.6756, 0.612, 0.6636], ["O", 0.4493, 0.6376, 0.9123], ["B", 0.4248, 0.8349, 0.2198], ["O", 0.4761, 0.4528, 0.4655], ["B", 0.2413, 0.5654, 0.4319], ["B", 0.5358, 0.9087, 0.9204], ["P", 0.7177, 0.3778, 0.0084], ["B", 0.8972, 0.6132, 0.6885], ["O", 0.2197, 0.1759, 0.319], ["B", 0.1922, 0.3894, 0.9943], ["B", 0.3047, 0.978, 0.2267], ["O", 0.6449, 0.2524, 0.7366], ["B", 0.9283, 0.1541, 0.1622], ["B", 0.3912, 0.8343, 0.3995], ["B", 0.647, 0.95, 0.0737], ["O", 0.3368, 0.2907, 0.1199], ["B", 0.3237, 0.1593, 0.3003], ["O", 0.5526, 0.1745, 0.5947], ["O", 0.003, 0.8018, 0.8465], ["O", 0.9559, 0.2012, 0.0668], ["B", 0.217, 0.3791, 0.5], ["O", 0.1826, 0.6458, 0.6778], ["O", 0.5975, 0.9725, 0.9809], ["O", 0.0978, 0.8145, 0.6838], ["O", 0.5251, 0.804, 0.9433], ["B", 0.5743, 0.2333, 0.5085], ["O", 0.1788, 0.2843, 0.4692], ["B", 0.6123, 0.2711, 0.1595], ["B", 0.4633, 0.7388, 0.8823], ["B", 0.179, 0.751, 0.6554], ["B", 0.3051, 0.3924, 0.1406], ["B", 0.2776, 0.3225, 0.6801], ["B", 0.1, 0.5818, 0.706], ["B", 0.9038, 0.2749, 0.0125], ["O", 0.6559, 0.5062, 0.4677], ["O", 0.0727, 0.7282, 0.0211], ["O", 0.4605, 0.8594, 0.3217], ["B", 0.7437, 0.6571, 0.5868], ["O", 0.8367, 0.5539, 0.7608], ["O", 0.2666, 0.7885, 0.6029], ["O", 0.6713, 0.4382, 0.7546], ["O", 0.8473, 0.6655, 0.6083], ["O", 0.7772, 0.6768, 0.9873], ["B", 0.5048, 0.233, 0.3272], ["O", 0.2494, 0.9829, 0.5417], ["O", 0.5016, 0.5717, 0.2365], ["O", 0.2237, 0.4379, 0.0861], ["O", 0.4802, 0.1688, 0.7669], ["B", 0.7037, 0.3288, 0.7878], ["B", 0.4332, 0.5198, 0.1709], ["O", 0.0558, 0.9278, 0.9882], ["O", 0.8701, 0.145, 0.8271], ["O", 0.208, 0.2826, 0.9839], ["O", 0.4104, 0.8686, 0.5012], ["O", 0.3979, 0.2293, 0.333], ["B", 0.1264, 0.9204, 0.3251], ["O", 0.4146, 0.7789, 0.7933], ["O", 0.8176, 0.325, 0.0583], ["B", 0.281, 0.1018, 0.9159], ["O", 0.175, 0.6477, 0.4073], ["B", 0.0351, 0.0903, 0.3224], ["O", 0.3552, 0.0714, 0.2451], ["O", 0.5214, 0.6358, 0.4509], ["B", 0.073, 0.8531, 0.7802], ["O", 0.6686, 0.607, 0.8563], ["O", 0.3631, 0.4498, 0.2117], ["O", 0.8886, 0.9716, 0.7296], ["B", 0.2933, 0.2397, 0.0349], ["O", 0.6881, 0.3207, 0.9072], ["B", 0.6239, 0.6097, 0.4657], ["O", 0.3381, 0.1519, 0.9947], ["O", 0.3456, 0.5873, 0.4448], ["B", 0.6946, 0.6031, 0.9719], ["O", 0.1165, 0.482, 0.7358], ["O", 0.0075, 0.1216, 0.2228], ["B", 0.4281, 0.8836, 0.7689], ["O", 0.3825, 0.9292, 0.6824], ["O", 0.1529, 0.4458, 0.9127], ["O", 0.8156, 0.3221, 0.7605], ["O", 0.6497, 0.1756, 0.1301], ["O", 0.7779, 0.7749, 0.1483], ["O", 0.2632, 0.3885, 0.5964], ["O", 0.4497, 0.7393, 0.1775], ["O", 0.5629, 0.1933, 0.4086], ["O", 0.2454, 0.3529, 0.7792], ["B", 0.1284, 0.9711, 0.9183], ["B", 0.8154, 0.7528, 0.0499], ["O", 0.8249, 0.1455, 0.1901], ["B", 0.6741, 0.7844, 0.1751], ["B", 0.4459, 0.5562, 0.451], ["O", 0.6274, 0.7097, 0.2372], ["B", 0.881, 0.0561, 0.7743], ["O", 0.0057, 0.2636, 0.7307], ["O", 0.3346, 0.2322, 0.6716], ["O", 0.306, 0.1116, 0.8131], ["B", 0.5809, 0.4293, 0.4815], ["O", 0.2071, 0.9564, 0.2631], ["O", 0.5514, 0.2864, 0.2443], ["P", 0.7134, 0.5496, 0.7622], ["O", 0.5989, 0.6117, 0.0291], ["B", 0.1526, 0.2118, 0.3966], ["O", 0.1217, 0.8203, 0.3652]]}, "structure_after_r2scan": {"lattice_angstrom": [[13.172, -0.867, 0.346], [-0.867, 12.561, 1.045], [0.346, 1.045, 12.79]], "sites_fractional": [["O", 0.4515, 0.5776, 0.0489], ["O", 0.9093, 0.3, 0.8837], ["O", 0.6703, 0.3361, 0.1252], ["B", 0.1778, 0.7806, 0.3765], ["B", 0.5359, 0.6014, 0.9795], ["B", 0.5034, 0.7015, 0.1966], ["O", 0.1766, 0.8578, 0.8626], ["O", 0.9161, 0.7851, 0.0504], ["P", 0.3288, 0.916, 0.5999], ["O", 0.7396, 0.0798, 0.0662], ["O", 0.2217, 0.9813, 0.9805], ["B", 0.1404, 0.4349, 0.8085], ["O", 0.6862, 0.6506, 0.471], ["O", 0.7715, 0.477, 0.9831], ["P", 0.8752, 0.2458, 0.7856], ["O", 0.6246, 0.9162, 0.1131], ["O", 0.196, 0.4907, 0.4117], ["O", 0.0471, 0.0098, 0.336], ["B", 0.7639, 0.1166, 0.1574], ["O", 0.5208, 0.9905, 0.8067], ["O", 0.078, 0.1923, 0.3702], ["O", 0.2616, 0.8364, 0.4132], ["B", 0.5237, 0.2195, 0.7393], ["O", 0.0079, 0.5885, 0.5996], ["O", 0.4707, 0.3177, 0.5392], ["P", 0.0152, 0.7338, 0.0278], ["O", 0.3387, 0.915, 0.1859], ["B", 0.3185, 0.1929, 0.754], ["O", 0.6955, 0.5925, 0.6526], ["O", 0.5236, 0.6634, 0.883], ["B", 0.405, 0.8521, 0.2335], ["O", 0.4004, 0.4753, 0.4778], ["B", 0.2305, 0.5975, 0.4057], ["B", 0.5753, 0.951, 0.8894], ["P", 0.7401, 0.3584, 0.022], ["B", 0.9066, 0.5814, 0.6177], ["O", 0.246, 0.1799, 0.3251], ["B", 0.1975, 0.3841, 0.9834], ["B", 0.2972, 0.9951, 0.2269], ["O", 0.5809, 0.2558, 0.8139], ["B", 0.9537, 0.1556, 0.1456], ["B", 0.3646, 0.8586, 0.4171], ["B", 0.6656, 0.0051, 0.0398], ["O", 0.3428, 0.2857, 0.0956], ["B", 0.3404, 0.1495, 0.3227], ["O", 0.5676, 0.2028, 0.6441], ["O", 0.021, 0.7339, 0.9031], ["O", 0.9661, 0.1995, 0.038], ["B", 0.2015, 0.3958, 0.4784], ["O", 0.1789, 0.6405, 0.6339], ["O", 0.6323, 0.022, 0.9401], ["O", 0.1101, 0.7492, 0.7396], ["O", 0.5729, 0.8407, 0.9175], ["B", 0.5374, 0.2419, 0.5481], ["O", 0.209, 0.3032, 0.4403], ["B", 0.6428, 0.245, 0.2056], ["B", 0.5236, 0.7704, 0.8575], ["B", 0.1909, 0.7329, 0.6763], ["B", 0.32, 0.3845, 0.1127], ["B", 0.2219, 0.3388, 0.6742], ["B", 0.0874, 0.5703, 0.6623], ["B", 0.9066, 0.2682, 0.9908], ["O", 0.5798, 0.4839, 0.4939], ["O", 0.0235, 0.6301, 0.0918], ["O", 0.4324, 0.8583, 0.3349], ["B", 0.7451, 0.6201, 0.5505], ["O", 0.8596, 0.5423, 0.7197], ["O", 0.2832, 0.7996, 0.6599], ["O", 0.6925, 0.4226, 0.7808], ["O", 0.8472, 0.6166, 0.5377], ["O", 0.792, 0.6622, 0.9911], ["B", 0.5173, 0.2139, 0.3702], ["O", 0.256, 0.9898, 0.5676], ["O", 0.4621, 0.594, 0.2294], ["O", 0.2464, 0.4334, 0.0587], ["O", 0.4206, 0.1995, 0.7609], ["B", 0.6796, 0.3026, 0.8267], ["B", 0.4302, 0.5345, 0.1545], ["O", 0.1008, 0.8307, 0.0395], ["O", 0.8723, 0.1173, 0.8322], ["O", 0.2105, 0.2796, 0.9759], ["O", 0.402, 0.8916, 0.5077], ["O", 0.4142, 0.1893, 0.382], ["B", 0.115, 0.9472, 0.3036], ["O", 0.4755, 0.8119, 0.7704], ["O", 0.84, 0.3104, 0.0549], ["B", 0.2648, 0.0815, 0.9315], ["O", 0.1654, 0.6715, 0.3789], ["B", 0.0544, 0.1193, 0.3036], ["O", 0.3623, 0.0712, 0.2651], ["O", 0.5089, 0.6456, 0.4371], ["B", 0.1033, 0.7829, 0.8348], ["O", 0.7289, 0.6055, 0.8374], ["O", 0.3735, 0.4356, 0.1833], ["O", 0.0036, 0.9896, 0.8691], ["B", 0.2894, 0.2346, 0.024], ["O", 0.6901, 0.2945, 0.9435], ["B", 0.5907, 0.5947, 0.4661], ["O", 0.3162, 0.1423, 0.9984], ["O", 0.3314, 0.6368, 0.4183], ["B", 0.7246, 0.5813, 0.9576], ["O", 0.0771, 0.4927, 0.7483], ["O", 0.0373, 0.1591, 0.2006], ["B", 0.4687, 0.9201, 0.7501], ["O", 0.4084, 0.962, 0.6749], ["O", 0.1403, 0.4408, 0.9144], ["O", 0.7607, 0.2538, 0.7783], ["O", 0.6925, 0.1578, 0.2136], ["O", 0.7503, 0.8185, 0.0622], ["O", 0.1933, 0.398, 0.585], ["O", 0.4393, 0.7773, 0.1818], ["O", 0.5725, 0.2096, 0.458], ["O", 0.2025, 0.3709, 0.7697], ["B", 0.1653, 0.8924, 0.9581], ["B", 0.8151, 0.7495, 0.0351], ["O", 0.8592, 0.1149, 0.1935], ["B", 0.6591, 0.8185, 0.1147], ["B", 0.4128, 0.585, 0.4426], ["O", 0.606, 0.7244, 0.1705], ["B", 0.9436, 0.0542, 0.8494], ["O", 0.9445, 0.2828, 0.6918], ["O", 0.2775, 0.256, 0.674], ["O", 0.256, 0.1189, 0.8276], ["B", 0.4835, 0.424, 0.5034], ["O", 0.1943, 0.9958, 0.2321], ["O", 0.5641, 0.2524, 0.2716], ["P", 0.7432, 0.5377, 0.7529], ["O", 0.6224, 0.5605, 0.003], ["B", 0.1788, 0.2271, 0.382], ["O", 0.1023, 0.8384, 0.3424]]}, "run_times": ["r²SCAN and HSE06 on the channel's crystal in our DFT code (8 atoms): 26 s on 16 vCPUs (Intel Xeon).", "melt, quench and vibrations of the glass with PET-MAD, 6 runs (130 atoms): 2,866 to 3,003 s each on 4 vCPUs (AMD EPYC).", "r²SCAN relaxation of the glass in our DFT code, with no result: 2,467 s on 16 vCPUs (Intel Xeon).", "r²SCAN relaxation of the glass in our DFT code, 5 runs (130 atoms): 525 to 730 s each on 16 vCPUs (AMD EPYC, Intel Xeon).", "levels of the glass in our DFT code, once with HSE06 and twice with dielectric-dependent PBE0, 5 runs (130 atoms): 299 to 601 s each on 16 vCPUs (AMD EPYC, Intel Xeon).", "melt and quench of the insulator on the channel with PET-MAD, 10 runs (244 atoms): 558 to 1,752 s each on 16 vCPUs (AMD EPYC, Intel Xeon).", "r²SCAN relaxation of the stack in our DFT code, 10 runs (244 atoms): 106 to 374 s each on 16 vCPUs (AMD EPYC, Intel Xeon)."]}